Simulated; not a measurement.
{"material": "amorphous Cu₇₄Y₂₆", "nominal_atomic_percent": {"Cu": 74.0, "Y": 26.0}, "how_its_cells_were_made": "The learned potential PET-MAD-S 1.6 cooled 6 melts of about 100 atoms (starting temperature 1500 to 1700 K) at 12 to 13 K/ps, with its pressure corrected to DFT's, to 45% of their starting temperature, and then to 300 K in a few ps. VASP, in r²SCAN at one k-point, without spin, then relaxed each glass's atoms and volume at 0 K. So fast a quench leaves more disorder than a real glass has, and the composition may really crystallise or unmix.", "cell": "Number 5 of 6. One cell's values scatter about the glass's.", "atoms_in_the_cell": {"Cu": 74, "Y": 26}, "structure": {"method": "A learned potential's quench, relaxed in r²SCAN by VASP.", "cubic_cell_side_angstrom": 11.793, "positions_angstrom": {"Cu": [[10.82, 0.26, 5.85], [11.44, 11.07, 1.29], [0.07, 2.26, 9.46], [0.5, 0.21, 7.87], [9.88, 7.67, 5.46], [5.9, 9.24, 7.33], [5.31, 1.8, 5.34], [9.65, 8.29, 7.82], [9.25, 3.8, 3.44], [2.17, 7.4, 7.03], [2.65, 8.27, 4.76], [4.07, 8.29, 0.51], [3.38, 7.31, 2.74], [9.16, 5.92, 7.05], [7.7, 1.1, 5.14], [2.24, 1.82, 8.68], [1.83, 3.65, 3.95], [5.55, 4.83, 8.6], [8.58, 1.68, 10.67], [7.51, 7.64, 6.15], [1.84, 8.56, 10.99], [10.9, 1.44, 0.02], [11.25, 8.95, 11.67], [4.13, 9.97, 10.49], [10.89, 4.28, 8.15], [2.25, 5.81, 5.09], [4.09, 2.66, 3.4], [0.45, 11.27, 4.01], [6.61, 0.76, 7.23], [3.64, 5.07, 3.2], [0.0, 6.68, 0.66], [9.9, 11.21, 10.94], [3.6, 0.57, 11.14], [8.04, 8.64, 3.88], [0.38, 7.34, 4.77], [2.78, 3.5, 1.5], [5.23, 11.19, 5.72], [4.07, 3.97, 5.46], [1.59, 2.33, 11.41], [2.22, 9.47, 8.63], [5.18, 4.42, 1.41], [8.12, 0.48, 0.81], [9.23, 8.92, 10.19], [2.76, 10.34, 0.7], [3.61, 9.44, 6.6], [10.22, 10.59, 8.52], [1.2, 5.97, 2.86], [0.07, 2.43, 6.87], [9.12, 2.84, 1.13], [1.39, 6.77, 9.35], [5.5, 6.24, 11.36], [7.68, 4.96, 2.08], [10.2, 3.53, 10.62], [6.32, 8.62, 11.25], [11.58, 6.75, 7.32], [9.62, 5.2, 0.56], [8.08, 7.0, 0.04], [4.52, 2.7, 7.58], [9.65, 2.41, 5.4], [8.05, 5.88, 4.57], [10.38, 9.62, 3.93], [5.94, 4.71, 3.87], [3.99, 9.59, 2.85], [0.07, 2.07, 4.33], [6.11, 1.37, 11.14], [7.08, 11.03, 3.5], [8.52, 4.27, 8.8], [2.81, 10.67, 4.61], [0.84, 4.45, 10.31], [4.62, 0.23, 3.52], [5.69, 9.13, 4.62], [4.56, 1.94, 1.12], [6.69, 2.4, 8.99], [11.73, 8.8, 9.2]], "Y": [[11.18, 4.75, 5.28], [4.12, 7.5, 9.24], [7.28, 10.94, 9.65], [9.48, 1.48, 8.1], [10.02, 6.81, 2.74], [2.62, 5.94, 0.3], [2.11, 4.53, 7.68], [9.8, 0.62, 3.13], [2.05, 0.8, 2.17], [7.25, 4.12, 11.21], [7.11, 3.8, 6.38], [4.16, 11.68, 8.33], [0.99, 11.34, 10.51], [6.08, 7.25, 2.28], [5.54, 10.96, 1.03], [11.75, 3.71, 1.65], [7.3, 7.06, 8.94], [1.07, 8.92, 2.37], [10.46, 6.36, 9.98], [4.03, 3.28, 10.41], [0.39, 9.61, 6.37], [8.79, 9.59, 1.22], [2.42, 1.38, 5.73], [6.78, 2.2, 2.71], [4.87, 6.69, 5.84], [8.34, 10.37, 6.13]]}}, "density": {"method": "The volume that VASP's r²SCAN gave after the learned potential's quench.", "known_error": "Against 31 measured amorphous metals it was 3% high on average, and its root-mean-square error in a change was 9%.", "g_per_cm3": 7.1}, "resistivity": {"method": "Calculated by the Kubo–Greenwood formula, in r²SCAN without spin, by our plane-wave PAW DFT code, at 500 eV on a shifted 3×3×3 mesh. The formula's delta function is broadened to a half-width of 0.1 eV at 1/e of its height. The conductivity is averaged over the axes. The structure is VASP's relaxed one, with no thermal motion, so the temperature enters only by the Fermi function. Spin–orbit coupling, localisation beyond the cell, and a real sample's impurities, voids and surfaces are left out.", "known_error": "It narrowly missed our bar on 93 measured amorphous metals with under 40% of Mn, Fe and Co. It was about 10% low on average, and the root-mean-square error of the logarithm was 26% (32% among films), against 53% for one constant. By a split made afterwards, the 71 that are based on transition metals give 21% against 28%, with 83% of clearly different pairs in the right order, where our bar is 85%. All ten that measure over 300 µΩ cm came out at 0.4 to 0.7 of that. Only one of the 93 held nitrogen, and none was a boride or phosphide of an early transition metal.", "cautions": ["Some of these results are doubtful; see the notes after them."], "at_300_k_microohm_cm": 110.0, "at_other_broadenings_microohm_cm": {"0.05 eV": 106.0, "0.2 eV": 113.0, "0.4 eV": 120.0}, "notes_on_the_results": {"cautions": ["In this cell, the program found no broadening at which the conductivity is level at 300 K.", "Among the checked alloys that were calculated at 100 to 200 µΩ cm, one constant did as well as this method (22%), so a small difference from another such alloy may not be real."]}}, "density_of_states": {"method": "Our sums over the same levels, in r²SCAN without spin, by our plane-wave PAW DFT code, each broadened by exp(−x²/s²) with s = 0.15 eV, and counting both spins.", "known_error": "It wasn't checked against measurements. A measured Sommerfeld coefficient is larger than the bare one, by the electrons' coupling to vibrations and spins.", "at_the_fermi_level_per_ev_and_atom": 0.5}, "run_times": ["r²SCAN ground state and Kubo–Greenwood sums in our DFT code (100 atoms): 363 s on 16 vCPUs (AMD EPYC)."]}